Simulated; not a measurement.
{"formula": "La2PdO4", "space_group": "I4/mmm", "property": "phonon spectrum", "method": {"name": "harmonic phonons by finite displacements in r²SCAN", "program": "Our DFT code for the forces and phonopy 4.13 for the interpolation, with our own scripts for the force constants and sums", "known_error": "In our tests of r²SCAN, 11 of 136 crystals with a measured structure had an imaginary mode, and in 7 crystals whose lowest mode was at 20i to 73i cm⁻¹, VASP's lay within 9 cm⁻¹ of it."}, "notes": ["The force constants are from frozen waves at 10 distinct wavevectors, on a superlattice that is at least 11 Å across.", "The electrons are smeared by 0.15 eV, which weakens any anomaly that comes from the Fermi surface.", "The zone's boundary is listed only where a wave doubles the cell.", "In a metal an imaginary mode can depend on the functional: in our test on a compound without moments, one of about 70i cm⁻¹ in r²SCAN was a real 75 in PBEsol.", "The k-points can move a metal's low modes far: in our tests a denser mesh raised one by half in one metal, and made a large imaginary one real in another.", "The dispersion's lines are in the reciprocal axes of the conventional cell, and run from Γ up to the wave that doubles the primitive cell. A point with * is interpolated, which is least sure for the lowest branches, and can make a real mode imaginary.", "A negative frequency is an imaginary one.", "Wavevectors q are in the reciprocal axes of the conventional cell.", "The remaining notes are on the crystal's structure and ground state.", "A real form can lie above another if it is made at high pressure or temperature. DFT can also misrank two forms, as r²SCAN puts rutile above anatase, and hcp Co above bcc."], "caution": "Some of these results are doubtful; see the notes after them.", "structure": {"cell": {"a": 4.065, "c": 12.587}, "sites": [["La", "4e", 0, 0, 0.3493], ["Pd", "2a", 0, 0, 0], ["O", "4c", 0, 0.5, 0], ["O", "4d", 0, 0.5, 0.25]], "relaxed_in": "r²SCAN", "starting_structure": "a measured one from the Crystallography Open Database"}, "values": {"has_imaginary_modes": true, "most_imaginary_frequency_cm-1": -184, "most_imaginary_at": "q = (1/2, 1/2, 1/2)", "highest_frequency_cm-1": 643, "optical_frequencies_at_gamma_cm-1": [-58, 96, 96, 101, 101, 109, 121, 121, 154, 221, 297, 300, 300, 434, 434, 459, 539, 539], "frequencies_at_zone_boundary_cm-1": {"q = (1/2, 1/2, 0)": [-184, 26, 102, 123, 124, 133, 136, 152, 199, 213, 243, 265, 268, 269, 269, 295, 301, 530, 539, 601, 643], "q = (0, 0, 1)": [-72, -32, 51, 51, 70, 70, 97, 97, 108, 135, 135, 174, 287, 298, 298, 318, 435, 435, 454, 539, 539], "q = (1/2, 0, 1/2)": [42, 51, 87, 102, 105, 108, 112, 127, 141, 163, 185, 196, 232, 340, 345, 372, 373, 472, 480, 540, 618]}, "dispersion_cm-1": {"(ζ, 0, 0)": {"ζ = 0": [-58, 0, 0, 0, 96, 96, 101, 101, 109, 121, 121, 154, 221, 297, 300, 300, 434, 434, 459, 539, 539], "ζ = 1/4*": [-51, 50, 82, 93, 100, 103, 114, 120, 135, 145, 160, 165, 212, 303, 335, 393, 394, 412, 481, 534, 575], "ζ = 1/2": [-43, 82, 87, 98, 102, 108, 116, 141, 143, 144, 191, 195, 232, 340, 345, 372, 373, 471, 481, 540, 618], "ζ = 3/4*": [-65, 39, 82, 86, 86, 99, 106, 132, 133, 161, 163, 173, 210, 320, 330, 395, 398, 413, 482, 534, 575], "ζ = 1": [-72, -32, 51, 51, 70, 70, 97, 97, 108, 135, 135, 174, 287, 298, 298, 318, 435, 435, 454, 539, 539]}, "(ζ, ζ, 0)": {"ζ = 0": [-58, 0, 0, 0, 96, 96, 101, 101, 109, 121, 121, 154, 221, 297, 300, 300, 434, 434, 459, 539, 539], "ζ = 1/8*": [-57, 35, 46, 74, 90, 93, 120, 126, 126, 146, 148, 149, 213, 289, 304, 377, 412, 417, 477, 546, 547], "ζ = 1/4": [-88, -47, 78, 80, 84, 119, 130, 142, 178, 181, 186, 192, 217, 278, 305, 368, 371, 491, 502, 568, 576], "ζ = 3/8*": [-159, -16, 91, 112, 115, 124, 128, 149, 198, 203, 234, 242, 247, 271, 299, 303, 325, 522, 537, 591, 620], "ζ = 1/2": [-184, 26, 102, 123, 124, 133, 136, 152, 199, 213, 243, 265, 268, 269, 269, 295, 301, 530, 539, 601, 643]}, "(0, 0, ζ)": {"ζ = 0": [-58, 0, 0, 0, 96, 96, 101, 101, 109, 121, 121, 154, 221, 297, 300, 300, 434, 434, 459, 539, 539], "ζ = 1/4*": [-47, 15, 15, 37, 95, 95, 95, 98, 98, 124, 124, 169, 224, 300, 300, 301, 435, 435, 458, 539, 539], "ζ = 1/2": [-38, 30, 30, 53, 72, 87, 87, 97, 97, 130, 130, 184, 245, 299, 299, 309, 435, 435, 457, 539, 539], "ζ = 3/4*": [-54, -33, 43, 43, 76, 76, 97, 97, 97, 134, 134, 179, 275, 298, 298, 315, 435, 435, 455, 539, 539], "ζ = 1": [-72, -32, 51, 51, 70, 70, 97, 97, 108, 135, 135, 174, 287, 298, 298, 318, 435, 435, 454, 539, 539]}}, "density_of_states": {"bin_width_cm-1": 40, "percent_of_modes": [2, 7, 14, 14, 10, 7, 3, 7, 6, 4, 3, 2, 4, 6, 3, 2, 0], "percent_imaginary": 6.2}, "mean_frequency_cm-1": null, "zero_point_energy_meV_per_atom": null, "vibrational_entropy_J_per_K_mol_atoms": null, "isochoric_heat_capacity_J_per_K_mol_atoms": null}, "ground_state": {"method": "r²SCAN", "program": "our DFT code", "energy_above_hull_meV_per_atom": 43, "magnetic_order": "none"}, "notes_on_the_results": {"notes": ["The imaginary modes weren't calculated again with more k-points, although too few can make one where the bands are steep.", "There are imaginary modes at 9 of the 10 wavevectors that were calculated. The lowest calculated mode is 184i cm⁻¹ at q = (1/2, 1/2, 1/2). It has 100% of its kinetic energy on O, and moves the atoms mostly perpendicular to c. O moves furthest. So the crystal, as calculated, would distort at 0 K, unless zero-point motion prevents it. Heat can make such a structure stable, which harmonic phonons can't show.", "The sums over the modes don't count as values, since they need every mode to be real. With every imaginary mode, which is 6.2% of all, taken as a real one of the same size, the sums over the zone give a mean frequency of 245 cm⁻¹, a zero-point energy of 45.7 meV per atom, and at 298 K an entropy of 29.5 and a heat capacity of 21.5 J/(K·mol of atoms).", "It's calculated as a metal, without LO–TO splitting, so if the real crystal has a gap, the top of each band of modes may be too low.", "The remaining notes are on the crystal's structure and ground state.", "Another structure of this formula, one from Alexandria in space group Cmce, lies 18 meV per atom below the crystal."]}, "run_times": {"this_property": ["Our DFT code, r²SCAN single point (7 atoms, 1,024 k-points): 23 s on 4 vCPUs (Intel Xeon).", "Our DFT code, r²SCAN single point, 45 runs: from 12 s (7 atoms, 1,024 k-points) to 4.4 min (28 atoms, 256 k-points) on 16 vCPUs, summing to 48 min.", "phonopy, phonon spectrum and thermal properties from given force constants (7 atoms): 2 s on 4 vCPUs (AMD EPYC).", "phonopy, phonon density of states from given force constants (7 atoms): 2 s on 4 vCPUs (AMD EPYC).", "phonopy, phonon dispersion from given force constants (7 atoms): 2 s on 4 vCPUs (AMD EPYC).", "Together these used 13 vCPU-hours."]}}